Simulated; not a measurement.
{"formula": "SrMg2Zn", "space_group": "P4/nmm", "property": "Bader charges", "method": {"name": "r²SCAN, with Bader's analysis of the density", "program": "our DFT code", "known_error": "In our tests on over 100 crystals, our DFT code's and VASP's mean charges of an element differed by 0.01 e in the median, and by about 0.3 e at most, in perchlorates, where our DFT code's match a calculation with all the electrons."}, "notes": ["Sites are numbered by element in the order of the structure's list, and are given only where an element's atoms differ by 0.05 e or more.", "A Bader charge is not an oxidation state: in a salt it's usually smaller, and in an alloy it also counts how the atoms share the space.", "Our own script averages the atoms' charges, and gives any maximum of the density on a bond between two like atoms of a non-metal or metalloid to those atoms.", "Electrons between the atoms, as in an electride, count as an atom's unless the density has a maximum there."], "caution": "The crystal's structure or ground state is in some doubt; see the notes after the results.", "structure": {"origin_choice": 2, "cell": {"a": 4.344, "c": 11.448}, "sites": [["Sr", "2c", 0.25, 0.25, 0.2596], ["Mg", "2a", 0.75, 0.25, 0], ["Mg", "2c", 0.25, 0.25, 0.5707], ["Zn", "2c", 0.25, 0.25, 0.8363]], "relaxed_in": "r²SCAN", "starting_structure": "a calculated one from the Alexandria database"}, "values": {"mean_charges_e": {"Sr": 1.25, "Mg": 0.57, "Zn": -2.39}, "charges_of_unlike_sites_e": {"Mg1": 1.18, "Mg2": -0.04}, "mean_basin_volumes_Å3": {"Sr": 22.1, "Mg": 21.0, "Zn": 43.8}}, "ground_state": {"method": "r²SCAN", "program": "our DFT code", "energy_above_hull_meV_per_atom": 53, "magnetic_order": "none"}, "notes_on_the_results": {"notes": ["The remaining notes are on the crystal's structure and ground state.", "The crystal lies 53 meV per atom above another structure of this formula, one from Alexandria in space group Cmcm."]}, "run_times": {"this_property": ["Our DFT code, r²SCAN single point with Bader charges (8 atoms, 384 k-points): 18 s on 4 vCPUs (AMD EPYC)."]}}